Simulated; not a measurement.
{"pair": "Br–Cs", "atomic_numbers": [35, 55], "series": ["Short-range repulsion between Br and another atom", "Short-range repulsion between Cs and another atom"], "about": "The energy of two neutral atoms as they're pushed together, over that of the separate atoms in the same method. It sets how an ion scatters and slows in plasma etching, sputtering and implantation. Each value is that of the lowest electronic state found with the nuclei at rest. A real collision can be too fast to stay in that state, and can eject electrons, and in a solid the neighbours change the last few eV.", "method": "All-electron calculations in PySCF, spin-unrestricted, with scalar relativity (spin-free X2C), Gaussian nuclei, density fitting and no spin–orbit coupling. The basis is Dyall's uncontracted all-electron triple-zeta one, to which we added even-tempered diffuse functions, and d and f functions in its gaps. It has no counterpoise correction. Of the functionals, r²SCAN is the main one, and only ωB97M-V has a term for dispersion.", "search": "At each distance r²SCAN searched the spins and the numbers of filled σ, π, δ and φ orbitals, in the like double-zeta basis, with real orbitals and the symmetry C2v. It moved one electron at a time, tried the neighbouring distances' configurations and orbitals, and tried opposite spins on the two atoms. The other methods ranked up to twelve of its configurations within 2 eV of its lowest, in that basis. Its own lowest few and each of theirs were then run in the triple-zeta basis, where each method gives its lowest. They all start from r²SCAN's orbitals, so they can miss a state that it puts higher or lacks, as where Hartree–Fock would part the two spins further, or slide into another of the same symmetry. No solution's stability was tested, so one may be a saddle point, and too high. For each free atom, up to eight within 2 eV were run in every method. A d-block atom was also run from every high-spin filling of its s and d orbitals, and of their hybrids. Under about 100 eV, Hartree–Fock then made a like search of its own for the pair, and gives the lower of its two results. MP2 and CCSD(T) weren't run on that search's states.", "correlated_methods": "CCSD(T) is unrestricted MP2 in the triple-zeta basis, plus the difference between CCSD(T) and MP2 in the double-zeta one, without its highest empty orbitals. For the pair it's the lowest over the configurations that are lowest in r²SCAN, ωB97M-V or MP2. A run with an amplitude over 0.6 has broken down, and isn't counted, for the pair or for an atom. CCSD(T) also needs the same Hartree–Fock determinant in both bases. So under 100 eV it isn't given where a jump in the difference between their MP2 correlation energies suggests otherwise, as at about 0.2% of points. MP2 and CCSD(T) correlate the outer 36 of the 90 electrons, and are given only at distances where a gap still lies between those and the rest. In MP2 tests of four heavy pairs that freeze shallow shells, that raised the repulsion by up to 4% at 20 to 110 eV, and by up to 16% at a few eV.", "formulas": "ZBL, Kr–C and Molière aren't calculations of this pair. They're the general screened Coulomb formulas that simulators of sputtering and implantation use, with the last two on Firsov's screening length, as in SDTrimSP's manual (Mutzke et al., report IPP 2019-02).", "numerical_checks": "A sample of 89 pairs was searched again, about twice as widely. Atoms with open d shells are the hardest to search, and there is one such atom in 39 of those pairs, and two in 14. Of the sample's 1845 distances, the second search was over 0.05 eV lower at 5 (at worst by 0.08 eV, for Mg–La at 2.2 Å, or 4% of its energy of 2.11 eV), and the first at 4 (at worst by 0.12 eV, for Br–Zr at 2 Å, or 7.1% of its energy of -1.67 eV). At 24 test geometries of 12 pairs, a much finer grid, exact integrals on the same density, and dropping fewer nearly dependent functions each moved r²SCAN's repulsion by at most 0.004 eV, and at most 0.7%.", "lab_check": "This sort of pair hasn't been checked against measurements, which we have only for pairs of noble gases. Pairs of noble gases missed our check against 26 curves of 14 pairs, which were fitted to the scattering of fast beams between 1954 and 1974, and mostly come from one review (Leonas, Sov. Phys. Usp. 15, 266 (1973)). At the middles of those curves, from 0.4 to 78 eV, r²SCAN's closest approach is off by a mean 5.4% (the mark was 5%, the signed mean is +3.7% and the worst 13%), CCSD(T)'s by 5.4% and the ZBL formula's by 9.7%. In its changes between pairs, of a mean 0.61 Å, r²SCAN is off by 21% (the mark was a third), with the right sign in 219 of the 222 over 0.1 Å.", "free_atoms_in_r²SCAN": {"Br": {"spin": 1, "highest_filled_level_eV": -7.75}, "Cs": {"spin": 1, "highest_filled_level_eV": -2.32}}, "energies_eV": [{"distance_Å": 0.3, "r²SCAN": 11142.7, "LDA": 11115.1, "PBE0": 11136.3, "ωB97M-V": 11142.7, "Hartree–Fock": 11157.4, "ZBL": 11586.6, "Kr–C": 10937.3, "Molière": 11656.7}, {"distance_Å": 0.35, "r²SCAN": 7601.6, "LDA": 7578.5, "PBE0": 7597.7, "ωB97M-V": 7603.1, "Hartree–Fock": 7620.8, "ZBL": 7749.7, "Kr–C": 7299.0, "Molière": 8143.6}, {"distance_Å": 0.4, "r²SCAN": 5240.8, "LDA": 5221.9, "PBE0": 5237.6, "ωB97M-V": 5241.8, "Hartree–Fock": 5256.4, "ZBL": 5365.7, "Kr–C": 5030.5, "Molière": 5865.8}, {"distance_Å": 0.45, "r²SCAN": 3712.3, "LDA": 3696.0, "PBE0": 3710.3, "ωB97M-V": 3713.6, "Hartree–Fock": 3729.1, "ZBL": 3819.1, "Kr–C": 3558.4, "Molière": 4317.8}, {"distance_Å": 0.5, "r²SCAN": 2726.7, "LDA": 2713.4, "PBE0": 2725.5, "ωB97M-V": 2728.5, "Hartree–Fock": 2742.3, "ZBL": 2780.0, "Kr–C": 2572.0, "Molière": 3229.6}, {"distance_Å": 0.6, "r²SCAN": 1581.0, "LDA": 1571.2, "PBE0": 1580.5, "ωB97M-V": 1583.5, "Hartree–Fock": 1594.4, "ZBL": 1552.2, "Kr–C": 1415.1, "Molière": 1868.9}, {"distance_Å": 0.7, "r²SCAN": 953.3, "LDA": 945.0, "PBE0": 952.8, "ωB97M-V": 955.2, "Hartree–Fock": 965.5, "MP2": 957.2, "CCSD(T)": 958.8, "ZBL": 913.5, "Kr–C": 820.9, "Molière": 1115.8}, {"distance_Å": 0.8, "r²SCAN": 580.9, "LDA": 574.5, "PBE0": 580.7, "ωB97M-V": 582.5, "Hartree–Fock": 590.5, "MP2": 583.0, "CCSD(T)": 584.4, "ZBL": 558.9, "Kr–C": 495.0, "Molière": 680.8}, {"distance_Å": 0.9, "r²SCAN": 368.8, "LDA": 363.8, "PBE0": 368.7, "ωB97M-V": 370.1, "Hartree–Fock": 376.4, "MP2": 370.2, "CCSD(T)": 371.3, "ZBL": 352.7, "Kr–C": 307.1, "Molière": 422.1}, {"distance_Å": 1.0, "r²SCAN": 245.0, "LDA": 240.9, "PBE0": 245.0, "ωB97M-V": 246.2, "Hartree–Fock": 251.5, "MP2": 245.9, "CCSD(T)": 247.0, "ZBL": 228.3, "Kr–C": 194.6, "Molière": 265.0}, {"distance_Å": 1.1, "r²SCAN": 168.0, "LDA": 164.4, "PBE0": 167.9, "ωB97M-V": 169.0, "Hartree–Fock": 173.7, "MP2": 168.6, "CCSD(T)": 169.6, "ZBL": 151.1, "Kr–C": 125.3, "Molière": 168.1}, {"distance_Å": 1.2, "r²SCAN": 117.1, "LDA": 114.0, "PBE0": 117.0, "ωB97M-V": 117.9, "Hartree–Fock": 121.9, "MP2": 117.4, "CCSD(T)": 118.3, "ZBL": 102.0, "Kr–C": 81.65, "Molière": 107.5}, {"distance_Å": 1.3, "r²SCAN": 81.7, "LDA": 79.13, "PBE0": 81.7, "ωB97M-V": 82.64, "Hartree–Fock": 86.07, "MP2": 82.0, "CCSD(T)": 82.85, "ZBL": 70.07, "Kr–C": 53.73, "Molière": 69.22}, {"distance_Å": 1.4, "r²SCAN": 57.26, "LDA": 54.71, "PBE0": 57.18, "ωB97M-V": 57.66, "Hartree–Fock": 61.16, "MP2": 56.97, "CCSD(T)": 57.78, "ZBL": 48.94, "Kr–C": 35.62, "Molière": 44.84}, {"distance_Å": 1.5, "r²SCAN": 40.16, "LDA": 37.76, "PBE0": 39.89, "ωB97M-V": 40.28, "Hartree–Fock": 43.67, "MP2": 39.76, "CCSD(T)": 40.5, "ZBL": 34.7, "Kr–C": 23.77, "Molière": 29.2}, {"distance_Å": 1.6, "r²SCAN": 28.17, "LDA": 26.1, "PBE0": 27.94, "ωB97M-V": 28.27, "Hartree–Fock": 31.32, "MP2": 28.14, "CCSD(T)": 28.62, "ZBL": 24.94, "Kr–C": 15.94, "Molière": 19.1}, {"distance_Å": 1.8, "r²SCAN": 13.24, "LDA": 11.8, "PBE0": 13.16, "ωB97M-V": 13.47, "Hartree–Fock": 16.13, "MP2": 13.34, "CCSD(T)": 13.82, "ZBL": 13.35, "Kr–C": 7.259, "Molière": 8.262}, {"distance_Å": 2.0, "r²SCAN": 4.947, "LDA": 3.887, "PBE0": 4.945, "ωB97M-V": 5.195, "Hartree–Fock": 7.428, "MP2": 5.106, "CCSD(T)": 5.509, "ZBL": 7.432, "Kr–C": 3.35, "Molière": 3.619}, {"distance_Å": 2.2, "r²SCAN": 0.349, "LDA": -0.455, "PBE0": 0.382, "ωB97M-V": 0.532, "Hartree–Fock": 2.396, "MP2": 0.48, "CCSD(T)": 0.812, "ZBL": 4.266, "Kr–C": 1.562, "Molière": 1.601}, {"distance_Å": 2.4, "r²SCAN": -2.149, "LDA": -2.753, "PBE0": -2.082, "ωB97M-V": -2.019, "Hartree–Fock": -0.445, "MP2": -2.035, "CCSD(T)": -1.771, "ZBL": 2.506, "Kr–C": 0.735, "Molière": 0.714}, {"distance_Å": 2.6, "r²SCAN": -3.434, "LDA": -3.884, "PBE0": -3.336, "ωB97M-V": -3.34, "Hartree–Fock": -1.979, "MP2": -3.326, "CCSD(T)": -3.112, "ZBL": 1.498, "Kr–C": 0.348, "Molière": 0.321}], "closest_approach": {"about": "The turning point of a head-on collision with that energy in the centre-of-mass frame, by interpolating each method's energies.", "values": [{"energy_eV": 1, "distance_Å": {"r²SCAN": 2.163, "LDA": 2.118, "PBE0": 2.164, "ωB97M-V": 2.173, "Hartree–Fock": 2.284, "MP2": 2.17, "CCSD(T)": 2.189, "ZBL": 2.761, "Kr–C": 2.318, "Molière": 2.316}, "formulas'_errors_in_%_of_r²SCAN's_distance": {"ZBL": 27.7, "Kr–C": 7.2, "Molière": 7.1}, "of_the_methods_but_Hartree–Fock": {"spread_in_%_of_r²SCAN's_distance": 3.3, "against_ZBL": "all stop the atoms closer together"}}, {"energy_eV": 3, "distance_Å": {"r²SCAN": 2.071, "LDA": 2.032, "PBE0": 2.071, "ωB97M-V": 2.08, "Hartree–Fock": 2.169, "MP2": 2.077, "CCSD(T)": 2.092, "ZBL": 2.332, "Kr–C": 2.029, "Molière": 2.046}, "formulas'_errors_in_%_of_r²SCAN's_distance": {"ZBL": 12.6, "Kr–C": -2.0, "Molière": -1.2}, "of_the_methods_but_Hartree–Fock": {"spread_in_%_of_r²SCAN's_distance": 2.9, "against_ZBL": "all stop the atoms closer together"}}, {"energy_eV": 10, "distance_Å": {"r²SCAN": 1.865, "LDA": 1.836, "PBE0": 1.864, "ωB97M-V": 1.87, "Hartree–Fock": 1.929, "MP2": 1.868, "CCSD(T)": 1.878, "ZBL": 1.897, "Kr–C": 1.718, "Molière": 1.754}, "formulas'_errors_in_%_of_r²SCAN's_distance": {"ZBL": 1.7, "Kr–C": -7.9, "Molière": -5.9}, "of_the_methods_but_Hartree–Fock": {"spread_in_%_of_r²SCAN's_distance": 2.2, "against_ZBL": "all stop the atoms closer together"}}, {"energy_eV": 30, "distance_Å": {"r²SCAN": 1.582, "LDA": 1.563, "PBE0": 1.58, "ωB97M-V": 1.583, "Hartree–Fock": 1.613, "MP2": 1.582, "CCSD(T)": 1.587, "ZBL": 1.544, "Kr–C": 1.442, "Molière": 1.494}, "formulas'_errors_in_%_of_r²SCAN's_distance": {"ZBL": -2.5, "Kr–C": -8.9, "Molière": -5.6}, "of_the_methods_but_Hartree–Fock": {"spread_in_%_of_r²SCAN's_distance": 1.5, "against_ZBL": "all stop the atoms farther apart"}}, {"energy_eV": 100, "distance_Å": {"r²SCAN": 1.244, "LDA": 1.236, "PBE0": 1.244, "ωB97M-V": 1.246, "Hartree–Fock": 1.257, "MP2": 1.245, "CCSD(T)": 1.247, "ZBL": 1.205, "Kr–C": 1.152, "Molière": 1.216}, "formulas'_errors_in_%_of_r²SCAN's_distance": {"ZBL": -3.1, "Kr–C": -7.3, "Molière": -2.2}, "of_the_methods_but_Hartree–Fock": {"spread_in_%_of_r²SCAN's_distance": 0.9, "against_ZBL": "all stop the atoms farther apart"}}, {"energy_eV": 300, "distance_Å": {"r²SCAN": 0.949, "LDA": 0.946, "PBE0": 0.949, "ωB97M-V": 0.95, "Hartree–Fock": 0.955, "MP2": 0.95, "CCSD(T)": 0.951, "ZBL": 0.937, "Kr–C": 0.905, "Molière": 0.973}, "formulas'_errors_in_%_of_r²SCAN's_distance": {"ZBL": -1.3, "Kr–C": -4.7, "Molière": 2.5}, "of_the_methods_but_Hartree–Fock": {"spread_in_%_of_r²SCAN's_distance": 0.6, "against_ZBL": "all stop the atoms farther apart"}}, {"energy_eV": 1000, "distance_Å": {"r²SCAN": 0.69, "LDA": 0.689, "PBE0": 0.69, "ωB97M-V": 0.691, "Hartree–Fock": 0.693, "ZBL": 0.682, "Kr–C": 0.663, "Molière": 0.722}, "formulas'_errors_in_%_of_r²SCAN's_distance": {"ZBL": -1.2, "Kr–C": -4.0, "Molière": 4.6}, "of_the_methods_but_Hartree–Fock": {"spread_in_%_of_r²SCAN's_distance": 0.3, "against_ZBL": "all stop the atoms farther apart"}}, {"energy_eV": 3000, "distance_Å": {"r²SCAN": 0.484, "LDA": 0.4832, "PBE0": 0.4839, "ωB97M-V": 0.4841, "Hartree–Fock": 0.4849, "ZBL": 0.4877, "Kr–C": 0.4759, "Molière": 0.513}, "formulas'_errors_in_%_of_r²SCAN's_distance": {"ZBL": 0.8, "Kr–C": -1.7, "Molière": 6.0}, "of_the_methods_but_Hartree–Fock": {"spread_in_%_of_r²SCAN's_distance": 0.2, "against_ZBL": "all stop the atoms closer together"}}]}, "momentum_transfer_cross_section": {"about": "The classical scattering integral of 1 − cos θ over the impact area, at that energy in the centre-of-mass frame, by our own quadrature. A calculated curve counts only where it's positive, so the pair's attraction is left out. The nuclear stopping is the energy that the moving atom loses to one at rest, integrated over the impact area, and so is that area times half its loss in a head-on collision. It's for the elements' mean masses, and leaves out electronic stopping.", "values": [{"energy_eV": 100, "area_Å²": {"r²SCAN": 5.73, "LDA": 5.63, "PBE0": 5.72, "ωB97M-V": 5.74, "Hartree–Fock": 5.87, "MP2": 5.72, "CCSD(T)": 5.75, "ZBL": 5.29, "Kr–C": 4.78, "Molière": 5.26}, "formulas'_errors_in_%_of_r²SCAN's_area": {"ZBL": -7.7, "Kr–C": -16.5, "Molière": -8.2}, "nuclear_stopping": {"Br on Cs": {"energy_in_the_laboratory_eV": 160, "eV_Å²": {"r²SCAN": 430.0, "ZBL": 397.0}}, "Cs on Br": {"energy_in_the_laboratory_eV": 266, "eV_Å²": {"r²SCAN": 715.0, "ZBL": 660.0}}}}, {"energy_eV": 300, "area_Å²": {"r²SCAN": 3.44, "LDA": 3.41, "PBE0": 3.44, "ωB97M-V": 3.45, "Hartree–Fock": 3.49, "MP2": 3.44, "CCSD(T)": 3.45, "ZBL": 3.26, "Kr–C": 3.04, "Molière": 3.46}, "formulas'_errors_in_%_of_r²SCAN's_area": {"ZBL": -5.1, "Kr–C": -11.7, "Molière": 0.7}, "nuclear_stopping": {"Br on Cs": {"energy_in_the_laboratory_eV": 480, "eV_Å²": {"r²SCAN": 775.0, "ZBL": 735.0}}, "Cs on Br": {"energy_in_the_laboratory_eV": 799, "eV_Å²": {"r²SCAN": 1290.0, "ZBL": 1220.0}}}}, {"energy_eV": 1000, "area_Å²": {"r²SCAN": 1.84, "LDA": 1.83, "PBE0": 1.84, "ωB97M-V": 1.84, "Hartree–Fock": 1.85, "ZBL": 1.79, "Kr–C": 1.69, "Molière": 1.99}, "formulas'_errors_in_%_of_r²SCAN's_area": {"ZBL": -2.4, "Kr–C": -8.0, "Molière": 8.5}, "nuclear_stopping": {"Br on Cs": {"energy_in_the_laboratory_eV": 1601, "eV_Å²": {"r²SCAN": 1380.0, "ZBL": 1350.0}}, "Cs on Br": {"energy_in_the_laboratory_eV": 2663, "eV_Å²": {"r²SCAN": 2290.0, "ZBL": 2240.0}}}}, {"energy_eV": 3000, "area_Å²": {"r²SCAN": 0.958, "LDA": 0.955, "PBE0": 0.958, "ωB97M-V": 0.959, "Hartree–Fock": 0.963, "ZBL": 0.954, "Kr–C": 0.906, "Molière": 1.07}, "formulas'_errors_in_%_of_r²SCAN's_area": {"ZBL": -0.4, "Kr–C": -5.4, "Molière": 11.7}, "nuclear_stopping": {"Br on Cs": {"energy_in_the_laboratory_eV": 4804, "eV_Å²": {"r²SCAN": 2160.0, "ZBL": 2150.0}}, "Cs on Br": {"energy_in_the_laboratory_eV": 7990, "eV_Å²": {"r²SCAN": 3590.0, "ZBL": 3580.0}}}}]}, "electronic_states": {"about": "In r²SCAN. The screening is the energy as a share of the bare nuclei's repulsion. The spin is the excess of electrons with one spin over those with the other, or 2S. Where S² is well over S(S + 1), the determinant mixes several spin states, and its spin needn't be the true ground state's. Other methods' spins are given where their lowest configuration's differs. A dipole is positive if the second atom's end is. The next configuration's energy is over the lowest's, and is given only where one that was run lies within 1 eV. It has to differ in its numbers of σ, π, δ or φ electrons, or of doubly filled orbitals.", "values": [{"distance_Å": 0.3, "screening": 0.121, "electrons": "32 σ, 38 π, 16 δ, 4 φ", "spin": 2, "S²": 2.01, "highest_filled_level_eV": -4.24, "dipole_D": -1.98, "starts_tried": 14}, {"distance_Å": 0.35, "screening": 0.096, "electrons": "32 σ, 38 π, 16 δ, 4 φ", "spin": 2, "S²": 2.01, "highest_filled_level_eV": -3.16, "dipole_D": -2.63, "starts_tried": 13}, {"distance_Å": 0.4, "screening": 0.0756, "electrons": "34 σ, 36 π, 16 δ, 4 φ", "spin": 0, "S²": 0.0, "highest_filled_level_eV": -3.63, "dipole_D": -1.05, "starts_tried": 16}, {"distance_Å": 0.45, "screening": 0.0603, "electrons": "34 σ, 36 π, 16 δ, 4 φ", "spin": 0, "S²": 0.0, "highest_filled_level_eV": -3.09, "dipole_D": -1.98, "next_configuration_eV": 0.79, "starts_tried": 22}, {"distance_Å": 0.5, "screening": 0.0492, "electrons": "36 σ, 36 π, 15 δ, 3 φ", "spin": 2, "S²": 2.0, "highest_filled_level_eV": -3.93, "dipole_D": 0.19, "starts_tried": 27}, {"distance_Å": 0.6, "screening": 0.0342, "electrons": "36 σ, 39 π, 14 δ, 1 φ", "spin": 4, "S²": 6.45, "highest_filled_level_eV": -3.17, "dipole_D": -0.45, "next_configuration_eV": 0.1, "starts_tried": 26}, {"distance_Å": 0.7, "screening": 0.0241, "electrons": "36 σ, 40 π, 14 δ", "spin": 2, "S²": 2.0, "highest_filled_level_eV": -3.62, "dipole_D": -0.41, "next_configuration_eV": 0.74, "starts_tried": 22}, {"distance_Å": 0.8, "screening": 0.0168, "electrons": "36 σ, 40 π, 14 δ", "spin": 2, "S²": 2.0, "highest_filled_level_eV": -3.12, "dipole_D": 0.22, "next_configuration_eV": 0.7, "starts_tried": 19}, {"distance_Å": 0.9, "screening": 0.012, "electrons": "36 σ, 40 π, 14 δ", "spin": 2, "S²": 2.0, "highest_filled_level_eV": -2.8, "dipole_D": 0.76, "next_configuration_eV": 0.67, "starts_tried": 17}, {"distance_Å": 1.0, "screening": 0.00884, "electrons": "36 σ, 40 π, 14 δ", "spin": 2, "S²": 2.0, "highest_filled_level_eV": -2.42, "dipole_D": 0.89, "next_configuration_eV": 0.62, "starts_tried": 17}, {"distance_Å": 1.1, "screening": 0.00667, "electrons": "36 σ, 40 π, 14 δ", "spin": 2, "S²": 2.0, "highest_filled_level_eV": -2.05, "dipole_D": 0.74, "next_configuration_eV": 0.54, "starts_tried": 17}, {"distance_Å": 1.2, "screening": 0.00507, "electrons": "37 σ, 40 π, 13 δ", "spin": 2, "S²": 2.0, "highest_filled_level_eV": -2.58, "dipole_D": 0.62, "next_configuration_eV": 0.02, "starts_tried": 19}, {"distance_Å": 1.3, "screening": 0.00383, "electrons": "37 σ, 40 π, 13 δ", "spin": 2, "S²": 2.0, "highest_filled_level_eV": -2.63, "dipole_D": 0.77, "spin_in_other_methods": {"MP2": 0}, "next_configuration_eV": 0.62, "starts_tried": 16}, {"distance_Å": 1.4, "screening": 0.00289, "electrons": "37 σ, 40 π, 13 δ", "spin": 2, "S²": 2.0, "highest_filled_level_eV": -2.22, "dipole_D": 0.85, "spin_in_other_methods": {"LDA": 0, "PBE0": 0, "ωB97M-V": 0, "Hartree–Fock": 0, "MP2": 0, "CCSD(T)": 0}, "next_configuration_eV": 0.22, "starts_tried": 14}, {"distance_Å": 1.5, "screening": 0.00217, "electrons": "38 σ, 40 π, 12 δ", "spin": 0, "S²": 0.0, "highest_filled_level_eV": -2.62, "dipole_D": 1.32, "next_configuration_eV": 0.35, "starts_tried": 12}, {"distance_Å": 1.6, "screening": 0.00163, "electrons": "38 σ, 40 π, 12 δ", "spin": 0, "S²": 0.16, "highest_filled_level_eV": -2.58, "dipole_D": 0.82, "next_configuration_eV": 0.41, "starts_tried": 12}, {"distance_Å": 1.8, "screening": 0.00086, "electrons": "38 σ, 40 π, 12 δ", "spin": 0, "S²": 0.0, "highest_filled_level_eV": -2.56, "dipole_D": 0.95, "starts_tried": 12}, {"distance_Å": 2.0, "screening": 0.000357, "electrons": "38 σ, 40 π, 12 δ", "spin": 0, "S²": 0.0, "highest_filled_level_eV": -3.36, "dipole_D": 2.52, "starts_tried": 8}, {"distance_Å": 2.2, "screening": 2.77e-05, "electrons": "38 σ, 40 π, 12 δ", "spin": 0, "S²": 0.0, "highest_filled_level_eV": -4.19, "dipole_D": 4.41, "starts_tried": 5}, {"distance_Å": 2.4, "screening": -0.000186, "electrons": "38 σ, 40 π, 12 δ", "spin": 0, "S²": 0.0, "highest_filled_level_eV": -4.75, "dipole_D": 6.09, "starts_tried": 5}, {"distance_Å": 2.6, "screening": -0.000322, "electrons": "38 σ, 40 π, 12 δ", "spin": 0, "S²": 0.0, "highest_filled_level_eV": -5.02, "dipole_D": 7.57, "starts_tried": 5}]}, "convergence_with_the_basis": [{"distance_Å": 0.5, "r²SCAN_eV": {"double_zeta": 2763.1, "triple_zeta": 2726.7, "quadruple_zeta": 2718.7}, "triple_over_quadruple_in_%": 0.3}, {"distance_Å": 1.0, "r²SCAN_eV": {"double_zeta": 247.7, "triple_zeta": 245.0, "quadruple_zeta": 244.1}, "triple_over_quadruple_in_%": 0.4}, {"distance_Å": 1.6, "r²SCAN_eV": {"double_zeta": 28.36, "triple_zeta": 28.17, "quadruple_zeta": 28.07}, "triple_over_quadruple_in_%": 0.3}, {"distance_Å": 2.0, "r²SCAN_eV": {"double_zeta": 4.986, "triple_zeta": 4.947, "quadruple_zeta": 4.912}, "triple_over_quadruple_in_%": 0.7}], "against_VASP": {"about": "How close VASP's PAW files can come. These are other runs than those above: r²SCAN without spin and with Fermi smearing of 0.3 eV, for the pair and its atoms, so that both codes treat spin and occupations alike. The values are free energies. VASP had its PBE-made files, a cubic box of 11 Å and the stated cutoff. Its error is against PySCF with all electrons, and includes those of its frozen cores, its overlapping spheres, its cutoff and its box, and that of PySCF's basis. The box's reached 3.5% in tests with Cs, at 3 eV. VASP's error is given as a percentage only where the all-electron repulsion is over 3 eV. A null is a run that didn't converge or finish, as VASP's may not where its spheres overlap far.", "values": [{"distance_Å": 1.0, "all_electrons_eV": 245.5, "VASP_eV": {"Br and Cs_sv at 400 eV": 246.7, "Br_GW and Cs_sv_GW at 900 eV": 234.8}, "error_in_%": {"Br and Cs_sv at 400 eV": 0.5, "Br_GW and Cs_sv_GW at 900 eV": -4.4}}, {"distance_Å": 1.1, "all_electrons_eV": 168.4, "VASP_eV": {"Br and Cs_sv at 400 eV": 178.1, "Br_GW and Cs_sv_GW at 900 eV": 172.7}, "error_in_%": {"Br and Cs_sv at 400 eV": 5.8, "Br_GW and Cs_sv_GW at 900 eV": 2.6}}, {"distance_Å": 1.2, "all_electrons_eV": 117.3, "VASP_eV": {"Br and Cs_sv at 400 eV": 126.8, "Br_GW and Cs_sv_GW at 900 eV": 124.2}, "error_in_%": {"Br and Cs_sv at 400 eV": 8.1, "Br_GW and Cs_sv_GW at 900 eV": 5.9}}, {"distance_Å": 1.3, "all_electrons_eV": 82.12, "VASP_eV": {"Br and Cs_sv at 400 eV": 89.34, "Br_GW and Cs_sv_GW at 900 eV": 87.91}, "error_in_%": {"Br and Cs_sv at 400 eV": 8.8, "Br_GW and Cs_sv_GW at 900 eV": 7.0}}, {"distance_Å": 1.4, "all_electrons_eV": 57.56, "VASP_eV": {"Br and Cs_sv at 400 eV": 62.6, "Br_GW and Cs_sv_GW at 900 eV": 61.6}, "error_in_%": {"Br and Cs_sv at 400 eV": 8.8, "Br_GW and Cs_sv_GW at 900 eV": 7.0}}, {"distance_Å": 1.5, "all_electrons_eV": 40.43, "VASP_eV": {"Br and Cs_sv at 400 eV": 43.84, "Br_GW and Cs_sv_GW at 900 eV": 43.01}, "error_in_%": {"Br and Cs_sv at 400 eV": 8.4, "Br_GW and Cs_sv_GW at 900 eV": 6.4}}, {"distance_Å": 1.6, "all_electrons_eV": 28.46, "VASP_eV": {"Br and Cs_sv at 400 eV": 30.75, "Br_GW and Cs_sv_GW at 900 eV": 29.95}, "error_in_%": {"Br and Cs_sv at 400 eV": 8.0, "Br_GW and Cs_sv_GW at 900 eV": 5.2}}, {"distance_Å": 1.8, "all_electrons_eV": 13.63, "VASP_eV": {"Br and Cs_sv at 400 eV": 14.7, "Br_GW and Cs_sv_GW at 900 eV": 13.98}, "error_in_%": {"Br and Cs_sv at 400 eV": 7.9, "Br_GW and Cs_sv_GW at 900 eV": 2.6}}, {"distance_Å": 2.0, "all_electrons_eV": 5.409, "VASP_eV": {"Br and Cs_sv at 400 eV": 5.961, "Br_GW and Cs_sv_GW at 900 eV": 5.51}, "error_in_%": {"Br and Cs_sv at 400 eV": 10.2, "Br_GW and Cs_sv_GW at 900 eV": 1.9}}, {"distance_Å": 2.2, "all_electrons_eV": 0.822, "VASP_eV": {"Br and Cs_sv at 400 eV": 1.138, "Br_GW and Cs_sv_GW at 900 eV": 0.904}}, {"distance_Å": 2.4, "all_electrons_eV": -1.673, "VASP_eV": {"Br and Cs_sv at 400 eV": -1.464, "Br_GW and Cs_sv_GW at 900 eV": -1.58}}]}, "run_times": ["a free atom's levels in PySCF, in r²SCAN and then Hartree–Fock, to choose its frozen core, 2 runs (1 atoms): 5 to 6 s each on 16 vCPUs (AMD EPYC).", "all-electron runs of a free atom in PySCF: a search of its configurations in r²SCAN, and then LDA, PBE0, ωB97M-V, Hartree–Fock, MP2 and CCSD(T), 2 runs (1 atoms): 13 to 116 s each on 16 vCPUs (AMD EPYC).", "all-electron runs of the pair at each distance in PySCF: a search of its configurations in r²SCAN, and then LDA, PBE0, ωB97M-V, Hartree–Fock, MP2 and CCSD(T) (2 atoms): 6,470 s on 32 vCPUs (AMD EPYC).", "a search of the pair's configurations, in all-electron Hartree–Fock in PySCF (2 atoms): 2,119 s on 16 vCPUs (AMD EPYC).", "all-electron r²SCAN single points without spin in PySCF, of the pair and its atoms (2 atoms): 165 s on 16 vCPUs (Intel Xeon)."]}